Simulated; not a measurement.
{"formula": "CuU2Si2O10(OH)2·6H2O", "space_group": "P-1", "property": "Bader charges", "method": {"name": "r²SCAN+U (U = 3 eV on Cu), with Bader's analysis of the density", "program": "our DFT code", "known_error": "In our tests on over 100 crystals, our DFT code's and VASP's mean charges of an element differed by 0.01 e in the median, and by about 0.3 e at most, in perchlorates, where our DFT code's match a calculation with all the electrons."}, "notes": ["Sites are numbered by element in the order of the structure's list, and are given only where an element's atoms differ by 0.05 e or more.", "A Bader charge is not an oxidation state: in a salt it's usually smaller, and in an alloy it also counts how the atoms share the space.", "Our own script averages the atoms' charges, and gives any maximum of the density on a bond between two like atoms of a non-metal or metalloid to those atoms.", "The values leave out spin–orbit coupling.", "The remaining notes are on the crystal's structure and ground state.", "In our tests on ten oxides and oxychlorides of divalent Cu, the gap in r²SCAN with a U missed measured ones by 0.4 eV on average, and was from 1.0 too narrow to 0.4 too wide.", "With spin–orbit coupling a gap in r²SCAN+U is usually too narrow, so it needn't be nearer the real one than the gap without.", "r²SCAN+U can choose the wrong magnetic order, or give one to a crystal that really has none."], "caution": "The crystal's structure or ground state is in some doubt; see the notes after the results.", "values": {"mean_charges_e": {"Cu": 1.33, "U": 3.1, "H": 0.64, "Si": 3.32, "O": -1.29}, "charges_of_unlike_sites_e": {"O1": -1.5, "O2": -1.22, "O3": -1.46, "O4": -1.25, "O5": -1.48, "O6": -1.48, "O7": -0.96, "O8": -0.99, "O9": -1.24}, "mean_basin_volumes_Å3": {"Cu": 9.7, "U": 14.2, "H": 1.8, "Si": 2.9, "O": 17.2}}, "structure": {"cell": {"a": 6.641, "b": 7.055, "c": 9.301, "alpha": 69.74, "beta": 70.8, "gamma": 88.79}, "sites": [["Cu", "1a", 0, 0, 0], ["U", "2i", 0.3585, 0.2439, 0.5229], ["H", "2i", 0.0382, 0.7142, 0.8859], ["H", "2i", 0.121, 0.9137, 0.2441], ["H", "2i", 0.2125, 0.7095, 0.9708], ["H", "2i", 0.1742, 0.3408, 0.2471], ["H", "2i", 0.3008, 0.875, 0.0994], ["H", "2i", 0.4055, 0.2062, 0.0235], ["H", "2i", 0.4737, 0.5981, 0.1276], ["Si", "2i", 0.1406, 0.7373, 0.5512], ["O", "2i", 0.0009, 0.2127, 0.5667], ["O", "2i", 0.0667, 0.7387, 0.9767], ["O", "2i", 0.0237, 0.3274, 0.2585], ["O", "2i", 0.1999, 0.976, 0.1228], ["O", "2i", 0.3032, 0.5661, 0.5273], ["O", "2i", 0.3129, 0.922, 0.516], ["O", "2i", 0.2987, 0.1437, 0.7414], ["O", "2i", 0.413, 0.3496, 0.3029], ["O", "2i", 0.4558, 0.7133, 0.039]], "relaxed_in": "r²SCAN+U (U = 3 eV on Cu)", "starting_structure": "a calculated one from the Open Quantum Materials Database"}, "ground_state": {"method": "r²SCAN+U", "program": "our DFT code", "energy_above_hull_meV_per_atom": 3, "magnetic_order": "ferromagnetic", "kind_of_order_is_decided_in_this_method": false}, "notes_on_the_results": {"notes": ["The remaining notes are on the crystal's structure and ground state.", "The magnetic order is undecided, since the lowest states are too close to rank with confidence."]}, "run_times": {"this_property": ["Our DFT code, r²SCAN+U single point with Bader charges (37 atoms, 120 k-points, spin-polarised): 2.2 min on 16 vCPUs (Intel Xeon)."]}}